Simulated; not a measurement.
{"step": "SiH(CH3)3* → Si(CH3)3* + H*", "covered_by": "O*, 10 in the cell, or 9.8 a nm²", "face": "Ru(0001)", "about": "Part of a network of reactions for the thermal atomic layer deposition of Ru on itself. The slab was cut from the crystal at rev-vdW-DF2's lattice (a = 2.711, c = 4.276 Å), and is 6.4 Å thick, with its lowest 50% of atoms held. In rev-vdW-DF2's tests of this slab with Cl, CO and an adatom, a finer k-mesh than the energies' moved an energy of adsorption by up to 0.01 eV (0.5%), a wider cell (where the site was the same) by 0.01 eV (0.6%), and more held layers by 0.07 eV (3.3%), where the percentages are of those energies' mean size.", "method": "Plane-wave PAW DFT in our DFT code. rev-vdW-DF2 made the structures and vibrations, from starts that learned potentials proposed, and r²SCAN+rVV10, optB88-vdW and RPBE are single points on those structures. optB88-vdW is close kin to rev-vdW-DF2, so their agreement shows little. RPBE has no dispersion, so it binds large fragments too weakly, to the slab and to each other. A star marks what is adsorbed. Energies are electronic, with no zero-point energy unless they say so. PET-MAD ran with D3 dispersion. The slab is Ru64, with its lowest 32 atoms held, in a cell of 1.02 nm² by 25 Å, with a dipole correction. Its k-mesh is 2×2 shifted for structures and 3×3 shifted for energies, which are extrapolated from a Gaussian smearing of 0.2 eV. Each energy had a search for lower electronic states. rev-vdW-DF2's also tested for a magnet, and the other methods have spin only where it found one. In a bond or a structure the slab's atoms are marked (s) and the layer's (l), and z is from the slab's highest atom under the layer alone. Atoms count as bonded within 1.22 times the sum of their covalent radii plus 0.1 Å, and hollows of different stacking aren't told apart. Wavenumbers are with the slab held still, so by the reduced mass the stretch of a bond to one of its atoms is too low, by up to about half where that atom is much the lighter. The layer is held still too, so the stretch of a heavy atom's bond to one of its light atoms can be several times too low. The layer's copies are spectators, and whatever the equation names is added to them. Every structure has that same count, which stay whole on the slab but are arranged anew, and its energy is taken against the layer alone, as its own search arranged it, which needn't be the lowest way. What is added can squeeze the spectators into the rest of a small cell, which can cost more than on a wide face at this coverage. Only a metal atom that is added, bare or in a complex, may bond to spectators, and not if one of its ligands is their like. Any other bond to one counts as another species, and so as another step. Whether such a layer would form, or last at a process's temperature, isn't tested here. Each reactant and product is at its lowest found, in a cell of its own with the whole layer. But SiH(CH3)3* was sought by landing the free molecule, so a lower form may lie behind a barrier. A path may pass through such a form, and the values still count from the given one.", "the_layer_alone_in_rev-vdW-DF2": {"copies_by_their_bonds": {"O to 3 Ru": 10}}, "search": "The learned potential PET-MAD began 18 scans and 40 guesses with the bonds half made, tried tops in 64 further arrangements of the spectators, and refined the lowest. DFT tried 1 of its lowest paths, and a lower one may exist. Moves between sites, of the spectators too, are taken to be faster than the step.", "known_errors": ["Against 15 barriers of small molecules on Ru, Rh, Ir and NiAl, derived from measurements (three are those of functionals that match molecular beams, one of them RPBE), the mean absolute error was 0.41 eV (46% of the mean size) in rev-vdW-DF2, 0.50 (55%) in r²SCAN+rVV10, 0.35 (39%) in optB88-vdW and 0.16 (18%) in RPBE. On average rev-vdW-DF2 put the 7 from the gas 0.56 eV (77%) too low, the 5 splittings on the surface 0.29 eV (31%) too low and the 3 recombinations 0.28 eV (22%) too high. In rev-vdW-DF2, 29 differences between them of over 0.2 eV (0.87 on average) were 58% off, and 86% had the right sign. So rev-vdW-DF2 missed our pass mark (0.2 eV and 25%, with differences under 50% off and 85% right in sign). RPBE met it. Trends between faces are barely tested. No measured case had a halogen, a precursor or a large ligand, or was on Mo or a silicide.", "That check is of clean faces. Among spectators only two values were checked, water's binding among O on Ru and CO's barrier to burning among O on Rh (with 0.44 of a layer, against the measured 0.5), and the mean absolute error was 0.18 eV (20% of the mean size) in rev-vdW-DF2, 0.33 (37%) in r²SCAN+rVV10, 0.18 (21%) in optB88-vdW and 0.27 (30%) in RPBE. These are too few for a pass.", "A lower arrangement may exist. A fragment that is no step's reactant has seldom had such a start.", "Of 161 random states and tops on covered faces, a search twice as long from another seed found one lower by over 0.1 eV for 29 (18%), by 1.12 eV at most, and only a higher one for 25. It found one for 1 of the 2 that had none.", "In 14 random cases with no spin in the narrower cells, VASP's r²SCAN+rVV10 gave the saddles' heights over their two ends within 0.008 eV of this program's on average (1.0% of their mean size), and 0.04 eV at worst."], "outcome": "The top is a saddle that was converged on DFT's forces, with a negative curvature along its mode. DFT relaxations from its two sides gave the structures before and after it. Those could stop at 0.05 eV/Å, so either may be a shelf and no true minimum.", "top_above_the_reactants_eV": {"covered": {"rev-vdW-DF2": 0.27, "r²SCAN+rVV10": 0.22, "optB88-vdW": 0.37, "RPBE": 0.55, "range": "0.33 eV, 94% of their mean size (0.15 eV without RPBE)"}}, "top_above_the_free_molecule_eV": {"covered": {"rev-vdW-DF2": -1.09, "r²SCAN+rVV10": -1.28, "optB88-vdW": -1.09, "RPBE": 0.28, "range": "1.56 eV, 167% of their mean size (0.19 eV without RPBE)", "signs": "differ, but only by RPBE's"}, "clean": {"rev-vdW-DF2": -0.29, "r²SCAN+rVV10": -0.41, "optB88-vdW": -0.38, "RPBE": 0.35}}, "rise_of_the_top_from_the_clean_face_eV": {"rev-vdW-DF2": -0.81, "r²SCAN+rVV10": -0.88, "optB88-vdW": -0.71, "RPBE": -0.07, "range": "0.81 eV, 131% of their mean size (0.17 eV without RPBE)", "signs": "agree"}, "rates": {"about": "By transition-state theory, at kT/h over the highest in free energy of the top and the two sides, with no tunnelling, diffusion or count of equivalent paths. Where two fragments meet, a constant is per site, and is to be multiplied by both coverages. The adsorbate's atoms vibrate harmonically on a rigid slab, with imaginary modes and those under 50 cm⁻¹ raised to that, which understates the entropy of what is loosely bound. They leave out the layer's own vibrations and the entropy of its arrangements. The products apart have no energy here, so no rise to them is counted.", "°C": [200, 300, 400], "forward": {"rev-vdW-DF2_zero_point_change_to_the_top_eV": -0.04, "rev-vdW-DF2_prefactor_over_the_top_at_300_°C_per_s": "9.7e+11", "log10_rate_constant_per_s": {"rev-vdW-DF2": [9.4, 9.9, 10.2], "r²SCAN+rVV10": [10.0, 10.4, 10.6], "optB88-vdW": [8.4, 9.0, 9.5], "RPBE": [6.5, 7.5, 8.1], "range": [3.5, 2.9, 2.5], "range_without_RPBE": [1.6, 1.4, 1.1]}}, "from_the_gas": {"about": "Of an ideal gas that is trapped at every collision, and then either leaves or takes this step, on 15 sites a nm². It assumes a free way to where the path begins, which may be a ready hole in the layer, so the real chance may be orders of magnitude lower.", "collisions_per_site_and_s_at_10_Pa": [9400.0, 8500.0, 7900.0], "log10_chance_per_collision_if_the_way_in_is_free": {"rev-vdW-DF2": [0.0, 0.0, 0.0], "r²SCAN+rVV10": [0.0, 0.0, 0.0], "optB88-vdW": [0.0, 0.0, 0.0], "RPBE": [-7.4, -6.7, -6.2], "range": [7.4, 6.7, 6.2], "range_without_RPBE": [0.0, 0.0, 0.0]}}}, "in_rev-vdW-DF2": {"apart": {"SiH(CH3)3*": "H to 1 Ru", "H*": "H to 3 Ru"}, "along_the_path": {"before": {"eV_against_the_top_on_the_structures_mesh": -0.27, "parting_Si5–H6_Å": 1.59, "bonded": "H to 1 Ru"}, "top": {"eV_against_the_top_on_the_structures_mesh": 0.0, "parting_Si5–H6_Å": 2.0, "bonded": "Si to 1 Ru; H to 1 Ru"}, "after": {"eV_against_the_top_on_the_structures_mesh": -0.01, "parting_Si5–H6_Å": 2.23, "bonded": "Si to 1 Ru; H to 3 Ru"}}, "at_the_top": {"bonds_to_the_slab_Å": {"Si5–Ru(s)": [2.71], "H6–Ru(s)": [1.7]}, "own_bonds_Å": {"C1–Si5": 1.88, "Si5–C7": 1.88, "Si5–C11": 1.89}, "bader_charge_e": 0.25, "bader_charges_e": {"C1": -0.73, "Si5": 2.35, "C7": -0.73, "C11": -0.71}, "work_function_eV": {"the_layer_alone": 6.38, "with_it": 5.65}, "wavenumbers_cm-1": "272i 40 70 78 167 178 194 199 207 222 242 246 279 421 603 668 669 678 736 742 826 839 843 1227 1228 1243 1387 1397 1398 1403 1406 1419 1631 2925 2927 2935 3009 3018 3019 3037 3060 3061", "to_the_nearest_spectators_Å": ["H4–O(l) 2.44", "H10–O(l) 2.44", "H9–O(l) 2.46"], "structure_Å": "C1 0.00 0.00 3.31; H2 0.02 0.10 4.41; H3 -0.91 -0.55 3.03; H4 0.88 -0.58 3.00; Si5 0.01 1.77 2.68; H6 -1.08 2.39 1.11; C7 1.54 2.64 3.31; H8 1.47 2.59 4.41; H9 1.59 3.70 3.03; H10 2.48 2.16 3.01; C11 -1.48 2.64 3.44; H12 -1.35 2.56 4.54; H13 -2.43 2.16 3.18; H14 -1.53 3.70 3.18; Ru(s) 0.01 1.76 -0.03; O(l) 1.34 -2.12 1.17; O(l) 4.04 2.55 1.17; O(l) 2.68 4.90 1.18"}}, "notes": ["On the clean face, the saddle's mode hardly changes the reacting Si–H distance, so it's mainly another motion, such as a turn, a slide or an approach to the slab.", "The two faces' tops are bound in unlike ways, so their difference includes a change of path."], "doubts": ["The barrier to getting through the layer from the gas has no estimate here, and may be what limits this step."], "run_times": ["a search for a fragment's layers with the learned potential PET-MAD (82 atoms): 707 s on 16 vCPUs (AMD EPYC).", "anneals by molecular dynamics, and relaxations with a learned potential, and not DFT (74 atoms): 107 s on one shared H100.", "relaxations with a learned potential, and not DFT (74 atoms): 1 s on one shared H100.", "rev-vdW-DF2 relaxation of a slab in our DFT code, 4 runs (74 atoms): 36 to 42 s each on 16 vCPUs (AMD EPYC).", "rev-vdW-DF2 single point on a slab in our DFT code, with a search for lower electronic states, 4 runs (74 to 88 atoms): 19 to 953 s each on 16 vCPUs (AMD EPYC, Intel Xeon).", "a search for a fragment's poses with the learned potential PET-MAD (78 atoms): 871 s on 16 vCPUs (Intel Xeon).", "a search for a step's saddles with the learned potential PET-MAD, 2 runs (78 to 88 atoms): 966 to 2,767 s each on 16 vCPUs (AMD EPYC, Intel Xeon).", "a search for a fragment's poses among spectators with the learned potential PET-MAD (88 atoms): 335 s on 16 vCPUs (Intel Xeon).", "rev-vdW-DF2 search for a saddle and its ends in our DFT code, with the learned potential PET-MAD choosing the steps (88 atoms): 388 s on 16 vCPUs (Intel Xeon).", "r²SCAN+rVV10 single point on a slab in our DFT code, with a search for lower electronic states, 2 runs (74 to 88 atoms): 116 to 154 s each on 16 vCPUs (AMD EPYC).", "optB88-vdW single point on a slab in our DFT code, with a search for lower electronic states, 2 runs (74 to 88 atoms): 38 to 62 s each on 16 vCPUs (AMD EPYC).", "RPBE single point on a slab in our DFT code, with a search for lower electronic states, 2 runs (74 to 88 atoms): 33 to 177 s each on 16 vCPUs (AMD EPYC, Intel Xeon).", "rev-vdW-DF2 force constants of an adsorbate by finite differences in our DFT code, 3 runs (88 atoms): 497 to 1,194 s each on 16 vCPUs (AMD EPYC, Intel Xeon)."]}